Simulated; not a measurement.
{"formula": "AlTi2O4", "space_group": "I-4", "property": "pair of antisites", "of": {"defect": "Al and Ti on each other's sites", "charge": 0}, "method": {"name": "r²SCAN+U (U = 1.4 eV on Ti) supercell, relaxed in a fixed cell", "program": "dft", "known_error": "It wasn't checked against measurement; in our tests larger cells changed it by up to 0.52 eV, and may change it by more where the two atoms aren't neighbours or leave their sites."}, "notes": ["Only the neutral defect was calculated, though in a crystal with a gap a charged one may cost less.", "An element's sites are numbered in the order in which the structure lists them.", "The remaining notes are on the crystal's structure and ground state.", "r²SCAN+U can choose the wrong magnetic order, or give one to a crystal that really has none.", "A U can give moments to a compound with one d electron that really has none, as it does the metal SrVO₃, and VO₂, whose ions really pair.", "With a U, an order of the d orbitals can distort a crystal far more than it really does."], "caution": "Some of these results are doubtful; see the notes after them.", "values": {"energy_to_exchange_two_nearby_atoms_eV": null}, "structure": {"cell": {"a": 5.915, "c": 8.44}, "sites": [["Al", "2a", 0, 0, 0], ["Al", "2c", 0, 0.5, 0.25], ["Ti", "8g", 0.0006, 0.2431, 0.6255], ["O", "8g", 0.0073, 0.2463, 0.8763], ["O", "8g", 0.0078, 0.7417, 0.3744]], "relaxed_in": "r²SCAN+U (U = 1.4 eV on Ti)", "starting_structure": "a calculated one from the Open Quantum Materials Database"}, "ground_state": {"method": "r²SCAN+U", "program": "dft", "energy_above_hull_meV_per_atom": 12, "magnetic_order": "antiferromagnetic"}, "notes_on_the_results": {"notes": ["Those differ slightly, which adds to the error of any difference between the runs, and can by itself fail a check.", "Its energy isn't settled. The relaxation of one of its forms didn't finish, and that may lie lower than the rest. The crystal itself has a lower form, into which the defect lets it relax. With both atoms back on their own sites, the supercell of 112 atoms relaxes to 5 meV per atom under the crystal, or 0.62 eV in all. There O has moved furthest, by 0.14 Å, and to within 0.1 Å the space group is P2_1. It changes the moments of atoms over 5.1 Å away by up to 0.3 μB, so the supercell has left the crystal's magnetic state. It changes how the orbitals are filled over 5.1 Å away, so the supercell has left the crystal's state. In a supercell of 112 atoms that repeats every 11.8 Å, the calculation gave 1.00 eV for the exchange of Al1–Ti (3.49 Å). The swap is set against the supercell relaxed without it, which lies 0.62 eV under the undistorted crystal. The cell's net moment changed by 2.00 μB. A lone swap's energy in this crystal may be very different, so nothing here counts as a value. A learned potential (PET-OMat) finds the crystal itself ready to distort, as DFT does, so DFT started from the undistorted crystal. Other minima weren't looked for, and one may be lower.", "The remaining notes are on the crystal's structure and ground state.", "The crystal's structure is within 0.1 Å of space group Fd-3m.", "The crystal's relaxation began in space group Fd-3m with 14 atoms in the primitive cell, and didn't keep that symmetry.", "Learned potentials relaxed some other structures of this formula and put them higher, and DFT didn't calculate them, so one may still be lower.", "The lowest calculated mixture of competing phases rests on the fitted energy of Ti, with which that metal's compounds are usually off by 0.1 eV for each of its atoms, and seldom by over 0.3. Alloys and other metal-rich compounds of Ti are left out in r²SCAN+U, and one of them might lower the mixture."]}, "run_times": {"this_property": ["The learned potential PET-OMat, relaxations of a supercell with an antisite pair (112 atoms, 8 defect positions): 77 s on 16 vCPUs (AMD EPYC).", "r²SCAN+U relaxation in a fixed cell, 7 runs (112 atoms, 2×2×2 k-mesh, spin-polarised): from 4.9 min (17 steps) to 39 min (34 steps) on 16 vCPUs, summing to 2.1 h.", "r²SCAN+U single point, 13 runs (spin-polarised): from 8 s (28 atoms, 32 k-points) to 17 min (112 atoms, 48 k-points) on 16 vCPUs, summing to 75 min.", "r²SCAN+U relaxation in a fixed cell, with its SCF unconverged, 2 runs (112 atoms, 2×2×2 k-mesh, spin-polarised): 20 to 21 min each on 16 vCPUs (Intel Xeon).", "r²SCAN+U relaxation in a fixed cell, unfinished (112 atoms, 2×2×2 k-mesh, spin-polarised): 5.0 h on 32 vCPUs (AMD EPYC).", "r²SCAN+U single point, with its SCF unconverged, 2 runs (112 atoms, 2×2×2 k-mesh, spin-polarised): 16 to 21 min each on 16 vCPUs (Intel Xeon).", "r²SCAN+U single point, 2 runs (112 atoms, 2×2×2 k-mesh, spin-polarised): 18 to 26 min each on 32 vCPUs.", "r²SCAN+U relaxation in a fixed cell (112 atoms, 2×2×2 k-mesh, spin-polarised, 6 steps): 94 min on 32 vCPUs (Intel Xeon).", "r²SCAN+U relaxation in a fixed cell (112 atoms, 2×2×2 k-mesh, spin-polarised, 23 steps): 74 min on 16 vCPUs (AMD EPYC).", "Together these used 329 vCPU-hours.", "Its runs, timed or not, include those on the perfect crystal."]}}